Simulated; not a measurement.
{"formula": "MoS2", "space_group": "P6_3/mmc", "property": "a dopant's or impurity's charge states, levels and formation energy", "of": {"defect": "Sc on Mo's site"}, "series": ["Guests on Mo's site in MoS2 (P6_3/mmc)", "Sc on Mo's site in different crystals"], "results": {"r²SCAN+rVV10": {"method": {"name": "r²SCAN+rVV10 supercell at one k-point, searched from several starting structures in PBEsol, corrected for its size, and set against HSE06's band edges, with the energies of the states that are stable or nearly so from a larger supercell of 114 atoms", "program": "VASP 6.6.1 for the supercells and the alignment of the band edges, and our DFT code for the host's permittivities, gap in HSE06 and competing phases, with our own scripts for the search, the relaxations and the size correction", "known_error": "As it's run here, 23 levels of single acceptors were 0.20 eV from measured ones on average, or 48% of their mean depth, and mostly too deep. It gave no value for 1 more, which may be the harder ones. The tests of the method as it's run here weren't blind: the calculation, and our rules for which values count, were refined after results on those cases had been seen, though nothing was fitted to them. With earlier builds and no larger supercell, a blind test missed our pass mark on 15 acceptors, whose depths were 0.20 eV from measured ones on average (75% of the mean depth), and mostly too large. Formation energies were checked only for 8 interstitial 3d metals in Si, and were 0.43 eV (16%) from measured ones on average, and mostly too low.", "formation_energies": "They are VASP's, all lowered by 0.08 eV, which is our DFT code's difference from it on single points at a charge of −1, each with its own elements. That is because VASP's PAW files here are lighter."}, "values": {"host_band_gap_in_HSE06_eV": 1.48, "stable_charges": [0, -1, -2, -3], "transition_levels": [{"charges": "0/-1", "above_valence_band_eV": 0.13, "below_conduction_band_eV": 1.35}, {"charges": "-1/-2", "above_valence_band_eV": 0.81, "below_conduction_band_eV": 0.67}, {"charges": "-2/-3", "above_valence_band_eV": 1.26, "below_conduction_band_eV": 0.22}], "formation_energy_with_fermi_level_at_valence_band_top_eV": {"+1": 3.24, "0": 2.76, "-1": 2.89, "-2": 3.7, "-3": 4.96}, "formation_energy_with_fermi_level_in_mid_gap_eV": 2.15, "growth_for_these_energies": {"favours_the_defect": "most", "chemical_potentials_from_elements_at_0_K_eV": {"Sc": -5.54, "Mo": -2.97}, "in_equilibrium_with": ["elemental S", "solid Sc₂S₃ from the Materials Project"]}, "unpaired_electrons": {"0": 1, "-1": 0, "-2": 1, "-3": 0}}, "bader_charges": {"method": "Bader's partition of r²SCAN+rVV10's density in our DFT code, on VASP's structures and spins, in units of e. They are usually much smaller than formal charges.", "by_the_cell's_charge": {"0": {"guest": 1.67, "atom_that_it_replaces": 1.32, "nearest_neighbours": [{"element": "S", "count": 6, "mean_charge": -0.76, "in_the_perfect_crystal": -0.66}]}, "−1": {"guest": 1.65, "atom_that_it_replaces": 1.32, "nearest_neighbours": [{"element": "S", "count": 6, "mean_charge": -0.79, "in_the_perfect_crystal": -0.66}]}, "−2": {"guest": 1.64, "atom_that_it_replaces": 1.32, "nearest_neighbours": [{"element": "S", "count": 6, "mean_charge": -0.82, "in_the_perfect_crystal": -0.66}]}, "−3": {"guest": 1.62, "atom_that_it_replaces": 1.32, "nearest_neighbours": [{"element": "S", "count": 6, "mean_charge": -0.85, "in_the_perfect_crystal": -0.66}]}}}, "second_code": {"method": "Our DFT code repeated the stable states in r²SCAN+rVV10 as single points on VASP's structures and spins, with its own PAW files and its own energies of the elements. It then searched each for a lower electronic state, with the spin free and the atoms held. The structures, the band edges, any change in a larger supercell and any hydrogen-like estimate are taken from the first calculation, so those aren't checked.", "levels_above_valence_band": {"(0/−1)": {"VASP_eV": 0.13, "dft_eV": 0.12, "difference_as_percent_of_the_gap": -0.6}, "(−1/−2)": {"VASP_eV": 0.81, "dft_eV": 0.79, "difference_as_percent_of_the_gap": -1.1}, "(−2/−3)": {"VASP_eV": 1.26, "dft_eV": 1.23, "difference_as_percent_of_the_gap": -1.8}}, "formation_energy_from_the_elements_in_mid_gap": {"VASP_eV": -0.34, "dft_eV": -0.42, "difference_as_percent": -22.6}, "search_by_charge": {"0": "It found no state more than 0.05 eV lower.", "−1": "It found no state more than 0.05 eV lower.", "−2": "It found no state more than 0.05 eV lower.", "−3": "It found no state more than 0.05 eV lower."}}, "g0w0": {"method": "Our DFT code ran G₀W₀ from r²SCAN, without spin–orbit coupling, on the host's own cell, with a k-mesh of 5×5×2, and on the defect's closed shells, with the supercell's 54 sites and one k-point. A closed shell's quasiparticle gives the level with the atoms held, and our own code corrects that for the cell's size, taking its charge as a point. It also adds the change that treating the layers as dielectric slabs makes to r²SCAN+rVV10's level in that cell. VASP's energy of the relaxation that follows is added where an electron leaves, and subtracted where one arrives. A level that takes several electrons at once is the mean of its steps. These levels weren't converged in the cell's size or checked against measurements, and a d or f level can depend strongly on the functional from which G₀W₀ starts.", "host's_gap_eV": 1.41, "levels": {"(0/−1)": {"r²SCAN+rVV10's_level_as_percent_of_HSE06's_gap": 9, "doubt": "Our DFT code warned of this quasiparticle, or it mixes several of r²SCAN's orbitals.", "G₀W₀'s_level_above_its_valence_band_eV": 0.13, "as_percent_of_its_gap": 9, "steps": [{"from_charge": -1, "to_charge": 0, "G₀W₀'s_level_with_the_atoms_held_eV": 0.15, "r²SCAN+rVV10's_relaxation_energy_eV": 0.02, "change_in_a_larger_supercell_eV": -0.04}]}, "(−1/−2)": {"r²SCAN+rVV10's_level_as_percent_of_HSE06's_gap": 55, "G₀W₀'s_level_above_its_valence_band_eV": 0.76, "as_percent_of_its_gap": 53, "steps": [{"from_charge": -1, "to_charge": -2, "G₀W₀'s_level_with_the_atoms_held_eV": 0.74, "r²SCAN+rVV10's_relaxation_energy_eV": 0.03, "change_in_a_larger_supercell_eV": 0.04}]}, "(−2/−3)": {"r²SCAN+rVV10's_level_as_percent_of_HSE06's_gap": 85, "doubt": "Our DFT code warned of this quasiparticle, or it mixes several of r²SCAN's orbitals.", "G₀W₀'s_level_above_its_valence_band_eV": 1.34, "as_percent_of_its_gap": 95, "steps": [{"from_charge": -3, "to_charge": -2, "G₀W₀'s_level_with_the_atoms_held_eV": 1.33, "r²SCAN+rVV10's_relaxation_energy_eV": 0.01}]}}}}, "HSE06": {"method": {"name": "HSE06 supercell at one k-point, with the atoms relaxed from where r²SCAN+rVV10 left them after a search in PBEsol, and corrected for its size, with r²SCAN+rVV10's changes of energy in a larger supercell of 114 atoms", "program": "Our DFT code, after the semilocal runs in VASP 6.6.1, with our own scripts for the search, the relaxations and the size correction", "known_error": "As it's run here, 22 levels of single acceptors were 0.12 eV from measured ones on average, or 29% of their mean depth. It gave no value for 2 more, which may be the harder ones. The tests of the method as it's run here weren't blind: the calculation, and our rules for which values count, were refined after results on those cases had been seen, though nothing was fitted to them."}, "values": {"host_band_gap_eV": 1.35, "stable_charges": [0, -1, -2, -3], "transition_levels": [{"charges": "0/-1", "rests_on": "a hydrogen-like model with r²SCAN's band mass", "above_valence_band_eV": 0.09, "below_conduction_band_eV": 1.26, "kind": "shallow acceptor"}, {"charges": "-1/-2", "above_valence_band_eV": 0.63, "below_conduction_band_eV": 0.72}, {"charges": "-2/-3", "above_valence_band_eV": 1.09, "below_conduction_band_eV": 0.25}]}}, "DD-RSH-CAM": {"method": {"name": "DD-RSH-CAM supercell at one k-point, with the atoms relaxed from where r²SCAN+rVV10 left them after a search in PBEsol, and corrected for its size, with r²SCAN+rVV10's changes of energy in a larger supercell of 114 atoms", "program": "Our DFT code, after the semilocal runs in VASP 6.6.1, with our own scripts for the search, the relaxations and the size correction", "known_error": "As it's run here, 20 levels of single acceptors were 0.53 eV from measured ones on average, or 122% of their mean depth, and mostly too deep. We count that as a miss. It gave no value for 4 more, which may be the harder ones. The tests of the method as it's run here weren't blind: the calculation, and our rules for which values count, were refined after results on those cases had been seen, though nothing was fitted to them."}, "values": {"host_band_gap_eV": 1.38, "stable_charges": [0, -1, -2, -3], "transition_levels": [{"charges": "0/-1", "rests_on": "a hydrogen-like model with r²SCAN's band mass", "above_valence_band_eV": 0.09, "below_conduction_band_eV": 1.29, "kind": "shallow acceptor"}, {"charges": "-1/-2", "above_valence_band_eV": 0.66, "below_conduction_band_eV": 0.72}, {"charges": "-2/-3", "above_valence_band_eV": 1.12, "below_conduction_band_eV": 0.25}]}}}, "agreement": "The functionals r²SCAN+rVV10, HSE06 and DD-RSH-CAM agree that this defect can turn negative (an acceptor level), and that it is stable at a charge of 0, −1, −2 and −3. A level counts here however deep it is, and needn't dope the crystal. Of the levels that can be compared, (−1/−2) differs most: r²SCAN+rVV10, HSE06 and DD-RSH-CAM put it 55%, 47% and 48% of the way up their gaps, and differ by 8% of the gap. These results aren't independent: the hybrids start from r²SCAN+rVV10's structures and spins, or from each other's, and try no other charge, and r²SCAN+rVV10 takes HSE06's band edges.", "formation_energy_from_the_elements_in_mid_gap": {"about": "The guest comes from its element at 0 K, and any atom that it replaces returns to its own, so no compound limits their chemical potentials. The Fermi level is in the middle of HSE06's gap, and each method has its own lowest charge there. The elements have r²SCAN's structures and magnetic orders in each method, but for weak moments and moves worth under 0.05 eV, and any change that r²SCAN found in a larger supercell is added in each. Unless it's noted otherwise, the r²SCAN and rev-vdW-DF2 values are VASP's, shifted by our DFT code's difference from it on single points in r²SCAN. The HSE06 value comes from the same code and supercells as its levels, with no dispersion forces. The rev-vdW-DF2 value comes from single points in VASP on r²SCAN's structures and spins, at each charge within 0.5 eV of the lowest in r²SCAN. HSE06's and rev-vdW-DF2's formation energies haven't been checked against measurements. The charge in mid-gap is −1 in r²SCAN+rVV10, −2 in HSE06, −1 in rev-vdW-DF2. HSE06's value rests on elemental Mo and Sc, and a hybrid is poorly suited to a metal with partly filled d bands.", "r²SCAN+rVV10": {"program": "VASP, shifted towards our DFT code", "charge": -1, "energy_eV": -0.42}, "HSE06": {"program": "our DFT code", "charge": -2, "energy_eV": -0.31, "by_charge_with_fermi_level_at_valence_band_top_eV": {"−1": 0.4, "−2": 1.03, "−3": 2.13}}, "rev-vdW-DF2": {"program": "VASP, shifted towards our DFT code", "charge": -1, "energy_eV": -0.39}, "agreement": {"on_the_sign": "they agree", "spread_eV": 0.11, "spread_as_percent_of_the_mean_size": 29}}, "explaining_quantities": {"about": "These are for the first supercell, and the charges that came out stable, except those whose energy is only an estimate. Each functional relaxes from the last one's structure, and stops once it's predicted to gain under 8 meV more (16 in r²SCAN, after its first step), so distances may be a few hundredths of an Å off its own minimum, or still the last one's. One k-point can split bonds that should be equal, by as much as 6% for a soft centre in a narrow gap, and so a splitting of that size doesn't show a real distortion. A guest's move off its site may be false too. Orbitals are Kohn–Sham ones at the supercell's one k-point, which misses the band edges, and count from that functional's own valence-band top with no correction for the cell's charge, so they aren't transition levels. The nearest atoms needn't all be bonded.", "host_band_edges_on_r²SCAN+rVV10's_structure_with_the_mean_potentials_aligned": {"r²SCAN+rVV10": {"valence_band_top_eV": 0.0, "conduction_band_bottom_eV": 1.02}, "HSE06": {"valence_band_top_eV": -0.29, "conduction_band_bottom_eV": 1.19}}, "host_static_permittivity_in_r²SCAN_principal_values": [5.8, 14.8, 14.8], "r²SCAN+rVV10": {"moments_and_shares": "within VASP's atomic spheres", "nearest_atoms_of_the_replaced_atom_Å": {"S": [2.4, 2.4, 2.4, 2.4, 2.4, 2.41]}, "by_charge": {"0": {"no_atom_moved_in_this_functional": true, "nearest_atoms_Å": {"S": [2.47, 2.47, 2.49, 2.49, 2.5, 2.5]}, "guest_off_its_site_Å": 0.01, "largest_move_of_a_host_atom_Å": 0.1, "the_cell's_moment_μB": 1, "moment_on_the_guest_μB": 0.06, "highest_filled_orbital": {"eV": -0.4, "percent_on_the_guest": 5}, "lowest_empty_orbital": {"eV": -0.14, "percent_on_the_guest": 7}}, "-1": {"no_atom_moved_in_this_functional": true, "nearest_atoms_Å": {"S": [2.47, 2.47, 2.49, 2.49, 2.5, 2.5]}, "guest_off_its_site_Å": 0.01, "largest_move_of_a_host_atom_Å": 0.11, "the_cell's_moment_μB": 0, "highest_filled_orbital": {"eV": -0.03, "percent_on_the_guest": 7}, "lowest_empty_orbital": {"eV": 0.37, "percent_on_the_guest": 8}}, "-2": {"no_atom_moved_in_this_functional": true, "nearest_atoms_Å": {"S": [2.47, 2.47, 2.49, 2.49, 2.5, 2.5]}, "guest_off_its_site_Å": 0.01, "largest_move_of_a_host_atom_Å": 0.1, "the_cell's_moment_μB": 1, "moment_on_the_guest_μB": 0.06, "highest_filled_orbital": {"eV": 0.52, "percent_on_the_guest": 8}, "lowest_empty_orbital": {"eV": 0.75, "percent_on_the_guest": 8}}, "-3": {"no_atom_moved_in_this_functional": true, "nearest_atoms_Å": {"S": [2.48, 2.48, 2.49, 2.49, 2.49, 2.5]}, "guest_off_its_site_Å": 0.03, "largest_move_of_a_host_atom_Å": 0.11, "the_cell's_moment_μB": 0, "highest_filled_orbital": {"eV": 0.84, "percent_on_the_guest": 8}, "lowest_empty_orbital": {"eV": 1.09, "percent_on_the_guest": 0}}}}, "HSE06": {"moments_and_shares": "Hirshfeld's and Voronoi's, in our DFT code", "nearest_atoms_of_the_replaced_atom_Å": {"S": [2.39, 2.39, 2.39, 2.39, 2.39, 2.39]}, "by_charge": {"-1": {"no_atom_moved_in_this_functional": true, "nearest_atoms_Å": {"S": [2.46, 2.46, 2.48, 2.48, 2.48, 2.49]}, "guest_off_its_site_Å": 0.01, "largest_move_of_a_host_atom_Å": 0.11, "the_cell's_moment_μB": 0, "highest_filled_orbital": {"eV": -0.08, "percent_on_the_guest": 6}, "lowest_empty_orbital": {"eV": 0.73, "percent_on_the_guest": 7}}, "-2": {"no_atom_moved_in_this_functional": true, "nearest_atoms_Å": {"S": [2.46, 2.46, 2.48, 2.48, 2.48, 2.49]}, "guest_off_its_site_Å": 0.01, "largest_move_of_a_host_atom_Å": 0.1, "the_cell's_moment_μB": 1, "moment_on_the_guest_μB": 0.07, "highest_filled_orbital": {"eV": 0.55, "percent_on_the_guest": 7}, "lowest_empty_orbital": {"eV": 1.18, "percent_on_the_guest": 7}}, "-3": {"nearest_atoms_Å": {"S": [2.47, 2.47, 2.48, 2.48, 2.48, 2.49]}, "guest_off_its_site_Å": 0.03, "largest_move_of_a_host_atom_Å": 0.11, "the_cell's_moment_μB": 0, "highest_filled_orbital": {"eV": 0.96, "percent_on_the_guest": 7}, "lowest_empty_orbital": {"eV": 1.4, "percent_on_the_guest": 0}}}}, "DD-RSH-CAM": {"moments_and_shares": "Hirshfeld's and Voronoi's, in our DFT code", "nearest_atoms_of_the_replaced_atom_Å": {"S": [2.39, 2.39, 2.39, 2.39, 2.39, 2.39]}, "by_charge": {"-1": {"no_atom_moved_in_this_functional": true, "nearest_atoms_Å": {"S": [2.46, 2.46, 2.48, 2.48, 2.48, 2.49]}, "guest_off_its_site_Å": 0.01, "largest_move_of_a_host_atom_Å": 0.11, "the_cell's_moment_μB": 0, "highest_filled_orbital": {"eV": -0.05, "percent_on_the_guest": 6}, "lowest_empty_orbital": {"eV": 0.76, "percent_on_the_guest": 7}}, "-2": {"no_atom_moved_in_this_functional": true, "nearest_atoms_Å": {"S": [2.46, 2.46, 2.48, 2.48, 2.48, 2.49]}, "guest_off_its_site_Å": 0.01, "largest_move_of_a_host_atom_Å": 0.1, "the_cell's_moment_μB": 1, "moment_on_the_guest_μB": 0.06, "highest_filled_orbital": {"eV": 0.54, "percent_on_the_guest": 7}, "lowest_empty_orbital": {"eV": 1.19, "percent_on_the_guest": 7}}, "-3": {"no_atom_moved_in_this_functional": true, "nearest_atoms_Å": {"S": [2.47, 2.47, 2.48, 2.48, 2.48, 2.48]}, "guest_off_its_site_Å": 0.03, "largest_move_of_a_host_atom_Å": 0.11, "the_cell's_moment_μB": 0, "highest_filled_orbital": {"eV": 0.92, "percent_on_the_guest": 7}, "lowest_empty_orbital": {"eV": 1.43, "percent_on_the_guest": 0}}}}}, "structure": {"host": {"relaxed_in": "r²SCAN+rVV10", "relaxed_by": "our DFT code", "cell": {"a": 3.173, "c": 12.436}, "sites": [["Mo", "2c", "1/3", "2/3", 0.25], ["S", "4f", "1/3", "2/3", 0.6249]], "starting_structure": "a measured one from the Crystallography Open Database"}, "defect_in_r²SCAN+rVV10": {"supercell_vectors_Å": [[9.52, 0.0, 0.0], [4.76, 8.244, 0.0], [0.0, 0.0, 12.436]], "the_16_nearest_atoms_from_the_guest_by_charge_Å": {"0": [["S", -1.66, -0.95, 1.57], ["S", -1.66, -0.95, -1.57], ["S", 1.68, -0.96, 1.57], ["S", 1.68, -0.96, -1.57], ["S", 0.0, 1.94, 1.57], ["S", 0.0, 1.94, -1.57], ["Mo", 3.2, 0.0, 0.0], ["Mo", 1.59, 2.78, 0.0], ["Mo", -3.21, -0.01, 0.0], ["Mo", -1.63, -2.77, 0.0], ["Mo", -1.56, 2.8, 0.0], ["Mo", 1.65, -2.75, 0.0], ["S", 0.01, -3.63, 1.54], ["S", 0.01, -3.63, -1.54], ["S", -3.15, 1.84, 1.54], ["S", -3.15, 1.84, -1.54]], "-1": [["S", -1.65, -0.95, 1.57], ["S", -1.66, -0.95, -1.57], ["S", 1.69, -0.96, 1.56], ["S", 1.69, -0.96, -1.56], ["S", 0.01, 1.95, 1.56], ["S", 0.01, 1.95, -1.56], ["Mo", -3.2, -0.01, 0.0], ["Mo", -1.61, -2.76, 0.0], ["Mo", 3.21, -0.01, 0.0], ["Mo", 1.64, -2.76, 0.0], ["Mo", 1.59, 2.79, 0.0], ["Mo", -1.57, 2.81, 0.0], ["S", 0.02, -3.64, -1.54], ["S", 0.02, -3.64, 1.54], ["S", -3.15, 1.84, 1.54], ["S", -3.15, 1.84, -1.54]], "-2": [["S", -1.65, -0.95, 1.58], ["S", -1.65, -0.95, -1.58], ["S", 1.68, -0.95, -1.58], ["S", 1.68, -0.95, 1.58], ["S", 0.01, 1.94, 1.58], ["S", 0.01, 1.94, -1.57], ["Mo", -1.61, -2.76, 0.0], ["Mo", -3.2, -0.01, 0.0], ["Mo", 1.63, -2.76, 0.0], ["Mo", 3.21, -0.01, 0.0], ["Mo", -1.57, 2.8, 0.0], ["Mo", 1.59, 2.8, 0.0], ["S", 0.01, -3.64, -1.54], ["S", 0.02, -3.64, 1.54], ["S", -3.15, 1.84, 1.54], ["S", -3.15, 1.84, -1.54]], "-3": [["S", -1.65, -0.95, -1.59], ["S", -1.65, -0.95, 1.59], ["S", 1.67, -0.95, -1.59], ["S", 1.67, -0.95, 1.59], ["S", 0.01, 1.92, 1.59], ["S", 0.01, 1.93, -1.59], ["Mo", 1.62, -2.76, 0.0], ["Mo", -1.58, 2.79, 0.0], ["Mo", -1.62, -2.77, 0.0], ["Mo", -3.21, -0.01, 0.0], ["Mo", 1.59, 2.8, 0.0], ["Mo", 3.22, -0.02, 0.0], ["S", 0.01, -3.65, -1.53], ["S", 0.01, -3.65, 1.54], ["S", -3.15, 1.84, 1.54], ["S", -3.16, 1.84, -1.54]]}}}, "notes": {"on all the methods": ["Charges from +1 to −3 were calculated, in a supercell of 54 atoms whose images lie 9.5 Å apart. There, at one mean-value k-point, away from Γ, VASP relaxed 42 defect structures with PBEsol, and then, with r²SCAN+rVV10, the best at each charge that the defect held. A relaxation stops, often at its first step in the second functional, once it is predicted to gain under 4 meV more in the first or 8 meV in the second (16 after its first step), and that gain is counted. One that runs out of steps may have up to 50 meV left. The size correction (after Kumagai and Oba) uses a static permittivity of 5.8 to 14.8 by axis. That correction takes the crystal as uniform, and served for the search's comparisons of sites, structures and spins in PBEsol and r²SCAN+rVV10, and for relaxation energies. For the formation energies and levels it was then replaced, in each functional and supercell, by a like correction for a Gaussian charge in a stack of dielectric slabs, one for each layer, with 0.7 Å of vacuum between them and the same overall permittivities. That includes a dipole across the nearest gap between layers, whose size was matched to the far atoms' potentials. None of the tests against measurements used the slabs. Of the structures in PBEsol, 20 began from random distortions, at charges of +1, 0, −1, −2 and −3. Where PBEsol left other forms near the best there, the lowest few were relaxed in r²SCAN+rVV10 too. That stage found no clearly lower state that is counted.", "Only the nearest neighbours are listed, so longer bonds may be left out.", "Every value leaves out spin–orbit coupling, which in r²SCAN+rVV10 hardly changes the host's gap.", "The host was relaxed with its symmetry kept. On a coarser k-mesh that both codes took, VASP's gap with the supercell's PAW files differs from our DFT code's in HSE06 by +0.013 eV (+0.9%), and in DD-RSH-CAM by +0.011 eV (+0.7%).", "DD-RSH-CAM's share of exact exchange comes from the electronic permittivity in r²SCAN, and wasn't made self-consistent. Fitted to the screening in the random-phase approximation on r²SCAN's bands, its inverse range is 1.39 Å⁻¹.", "The search can still miss a lower structure. In 91 settled defects of a random sample, twelve further random starting structures at each charge that they held lowered the least energy at some Fermi level by over 0.1 eV in 11, in r²SCAN's first supercell. The median of those falls was 0.4 eV (17% of the gap), and the largest 1.9 eV. Counting unstable charges too, 27 of 424 states fell by over 0.1 eV. This record's values include no such further random structures.", "These energies rest on one k-point, even in the larger supercell. ", "To scale any error here, 0.1 eV is 6.8% of this crystal's gap in HSE06. The tests and other runs of ours that the methods' notes cite mostly used earlier builds of the programs."], "on r²SCAN+rVV10": ["Aligned by the mean electrostatic potential, HSE06's valence-band top lies 0.29 eV below r²SCAN+rVV10's, and its conduction-band bottom 0.17 eV above r²SCAN+rVV10's, whose gap is 1.02 eV with the supercell's settings. Unless it is said below, a deep level stays put while those edges move, so its depth changes by that edge's shift.", "With r²SCAN+rVV10, VASP also relaxed the states that are stable or nearly so in a larger supercell, of 114 atoms whose images lie 13.8 Å apart, and corrected them likewise. That changed their energies by −0.12 eV at 0, −0.17 eV at −1, −0.13 eV at −2 and −0.13 eV at −3. Relaxations with four k-points were also run there, but one of them didn't finish, moved the far atoms too or let a carrier into a band, so these energies are the one k-point's. The results include those changes, while the structures are the first cell's. Any other charge takes the change of the nearest one that was repeated. Counting from the valence-band top, the first cell alone gave (0/−1) at 0.17 eV; (−1/−2) at 0.77 eV; (−2/−3) at 1.26 eV. A still larger cell might move the formation energy by up to as much again, either way.", "No positive state was found to be stable in the gap (though the crossing (+1/0) lies only 0.48 eV inside the valence band).", "At a charge of −1, it has 6 S at 2.47 to 2.50 Å, where Mo had 6 S at 2.40 Å. At a charge of 0, with one unpaired electron and 66% of the atoms' spin on four Mo, it has 6 S at 2.49 Å, where Mo had 6 S at 2.40 Å. At a charge of −2, with one unpaired electron and 79% of the atoms' spin on six Mo and one Sc, it has 6 S at 2.49 Å, where Mo had 6 S at 2.40 Å. At a charge of −3, it has 6 S at 2.49 Å, where Mo had 6 S at 2.40 Å.", "Each layer's mean position in its plane was held, since in a supercell one defect can make whole layers slide, as it couldn't in a large crystal. Where Sc has a partly filled d or f shell, its levels are less sure, since r²SCAN misplaces such a shell. That near the conduction-band bottom, and at so high a charge, (−2/−3) may not lie in the gap at all, given the error of the correction for the cell's size.", "At a charge of +1, where it isn't stable, the last carriers may be the band's own, which only so small a cell holds near the defect.", "The chemical potentials rest on energies at 0 K in r²SCAN+rVV10, by our DFT code, of the elements, the host and any competing phases, each relaxed within its symmetry and searched for lower magnetic states in small cells. Those phases were picked from lists of known and predicted crystals by earlier calculations and learned potentials' estimates, so one may have been missed. Unmeasured cells that seem to be only the host with a little of the guest weren't counted."], "on HSE06": ["Our DFT code then relaxed the perfect cell and seven of the defect's structures in HSE06, on the same lattice but without dispersion forces. The perfect cell's atoms moved by up to 0.02 Å, which gained 0.14 eV, and the defect's structures were given the same moves beforehand. The valence-band top and the gap of 1.35 eV are HSE06's by our DFT code for the crystal's own cell, whose atoms were relaxed likewise, but on a k-mesh and with its symmetry kept. That narrowed the gap by 0.13 eV.", "At each structure's end our DFT code searched for a lower electronic state, with the net spin free. The atoms were held in that search, so it can miss a state that is lower only once they have moved. For the states that count it found none more than 0.03 eV lower.", "With r²SCAN+rVV10, VASP also relaxed the states that are stable or nearly so in a larger supercell, of 114 atoms whose images lie 13.8 Å apart, and corrected them likewise. That changed their energies by −0.12 eV at 0, −0.17 eV at −1, −0.13 eV at −2 and −0.13 eV at −3. Relaxations with four k-points were also run there, but one of them didn't finish, moved the far atoms too or let a carrier into a band, so these energies are the one k-point's. HSE06 wasn't run in that cell, and its energies at those charges are given the same changes. Any other charge takes the change of the nearest one that was repeated.", "As the Fermi level rises through the gap, the defect's charge goes from 0 to −1, then −2, then −3. (0/−1) is shallow: no deeper state of its hole was found, and a hydrogen-like model with a calculated band mass of 0.74 free-electron masses binds it by roughly 0.086 eV. (−1/−2) lies 0.63 eV above the valence-band top and 0.72 eV below the conduction-band bottom. (−2/−3) lies 1.09 eV above the valence-band top and 0.25 eV below the conduction-band bottom. No positive state was found to be stable in the gap (though the crossing (+1/−1) lies only 0.21 eV inside the valence band).", "Counting from the valence-band top, the study from r²SCAN+rVV10's energies, in HSE06's gap of 1.48 eV on r²SCAN's structure, has (0/−1) at 0.13 eV; (−1/−2) at 0.81 eV; (−2/−3) at 1.26 eV.", "At a charge of −1, it has 6 S at 2.46 to 2.49 Å, where Mo had 6 S at 2.39 Å. At a charge of −2, with one unpaired electron and 70% of the atoms' spin on six Mo and one Sc, it has 6 S at 2.48 Å, where Mo had 6 S at 2.39 Å. At a charge of −3, it has 6 S at 2.48 Å, where Mo had 6 S at 2.39 Å.", "The defect's own relaxation in HSE06 gained 0.02 eV at +1, 0.01 eV at 0, 0.00 eV at −1, 0.00 eV at −2 and 0.00 eV at −3.", "Each layer's mean position in its plane was held, since in a supercell one defect can make whole layers slide, as it couldn't in a large crystal. Where Sc has a partly filled d or f shell, its levels are less sure, since its starting structures and spins come from semilocal functionals, and a hybrid too can misplace such a shell. That near the conduction-band bottom, and at so high a charge, (−2/−3) may not lie in the gap at all, given the error of the correction for the cell's size.", "A shallow level's depth isn't the hybrid's own, since the model takes the mass and permittivity that the study in r²SCAN used."], "on DD-RSH-CAM": ["Our DFT code then relaxed the perfect cell and seven of the defect's structures in DD-RSH-CAM, on the same lattice but without dispersion forces. The perfect cell's atoms moved by up to 0.02 Å, which gained 0.14 eV, and the defect's structures were given the same moves beforehand. The valence-band top and the gap of 1.38 eV are DD-RSH-CAM's by our DFT code for the crystal's own cell, whose atoms were relaxed likewise, but on a k-mesh and with its symmetry kept. That narrowed the gap by 0.11 eV. DD-RSH-CAM's share of exact exchange falls from 100% at short range to 8% at long range, which is the inverse of the crystal's electronic permittivity, and is half way between at 0.3 Å. Where a band edge is made of d levels whose shell isn't full, DD-RSH-CAM's gap can be far too wide: by 1 to 3 eV in the monoxides from MnO to NiO (Liu et al., 2020, J. Phys.: Condens. Matter 32, 015502). In our tests it is 0.7 eV too wide in TiO₂, whose shell is empty, and in LiCoO₂, whose cobalt has no moment, it is 6.5 eV where HSE06 gives 4.2.", "At each structure's end our DFT code searched for a lower electronic state, with the net spin free. The atoms were held in that search, so it can miss a state that is lower only once they have moved. For the states that count it found none more than 0.03 eV lower.", "With r²SCAN+rVV10, VASP also relaxed the states that are stable or nearly so in a larger supercell, of 114 atoms whose images lie 13.8 Å apart, and corrected them likewise. That changed their energies by −0.12 eV at 0, −0.17 eV at −1, −0.13 eV at −2 and −0.13 eV at −3. Relaxations with four k-points were also run there, but one of them didn't finish, moved the far atoms too or let a carrier into a band, so these energies are the one k-point's. DD-RSH-CAM wasn't run in that cell, and its energies at those charges are given the same changes. Any other charge takes the change of the nearest one that was repeated.", "As the Fermi level rises through the gap, the defect's charge goes from 0 to −1, then −2, then −3. (0/−1) is shallow: no deeper state of its hole was found, and a hydrogen-like model with a calculated band mass of 0.74 free-electron masses binds it by roughly 0.086 eV. (−1/−2) lies 0.66 eV above the valence-band top and 0.72 eV below the conduction-band bottom. (−2/−3) lies 1.12 eV above the valence-band top and 0.25 eV below the conduction-band bottom. No positive state was found to be stable in the gap (though the crossing (+1/−1) lies only 0.17 eV inside the valence band).", "Counting from the valence-band top, the study from r²SCAN+rVV10's energies, in HSE06's gap of 1.5 eV, has (0/−1) at 0.13 eV; (−1/−2) at 0.81 eV; (−2/−3) at 1.26 eV. That puts (0/−1) 1.35 eV, (−1/−2) 0.67 eV and (−2/−3) 0.22 eV below HSE06's conduction-band bottom.", "At a charge of −1, it has 6 S at 2.46 to 2.49 Å, where Mo had 6 S at 2.39 Å. At a charge of −2, with one unpaired electron and 70% of the atoms' spin on six Mo and one Sc, it has 6 S at 2.48 Å, where Mo had 6 S at 2.39 Å. At a charge of −3, it has 6 S at 2.48 Å, where Mo had 6 S at 2.39 Å.", "The defect's own relaxation in DD-RSH-CAM gained 0.01 eV at +1, 0.01 eV at 0, 0.00 eV at −1, 0.00 eV at −2 and 0.00 eV at −3.", "Each layer's mean position in its plane was held, since in a supercell one defect can make whole layers slide, as it couldn't in a large crystal. Where Sc has a partly filled d or f shell, its levels are less sure, since its starting structures and spins come from semilocal functionals, and a hybrid too can misplace such a shell. That near the conduction-band bottom, and at so high a charge, (−2/−3) may not lie in the gap at all, given the error of the correction for the cell's size.", "A shallow level's depth isn't the hybrid's own, since the model takes the mass and permittivity that the study in r²SCAN used."]}, "run_times": ["HSE06 single point, with a search for lower states, in our DFT code (54 atoms): 192 s on 8 vCPUs (AMD EPYC).", "HSE06 relaxation, with a search for lower states, in our DFT code, 5 runs (54 atoms): 106 to 1,600 s each on 8 vCPUs (AMD EPYC).", "HSE06 band edges of the host in our DFT code (6 atoms): 6 s on 16 vCPUs (AMD EPYC).", "HSE06 relaxation of the host's own cell in our DFT code (6 atoms): 13 s on 8 vCPUs (AMD EPYC).", "HSE06 band edges of the host in our DFT code (6 atoms): 16 s on 8 vCPUs (Intel Xeon).", "HSE06 relaxation, with a search for lower states, in our DFT code, 3 runs (54 atoms): 32 to 36 s each on one H200.", "DD-RSH-CAM single point, with a search for lower states, in our DFT code (54 atoms): 242 s on 8 vCPUs (AMD EPYC).", "DD-RSH-CAM relaxation, with a search for lower states, in our DFT code, 3 runs (54 atoms): 112 to 964 s each on 8 vCPUs (AMD EPYC).", "DD-RSH-CAM band edges of the host in our DFT code (6 atoms): 6 s on 16 vCPUs (AMD EPYC).", "DD-RSH-CAM relaxation of the host's own cell in our DFT code (6 atoms): 11 s on 8 vCPUs (AMD EPYC).", "DD-RSH-CAM band edges of the host in our DFT code (6 atoms): 17 s on 8 vCPUs (Intel Xeon).", "DD-RSH-CAM relaxation, with a search for lower states, in our DFT code, 5 runs (54 atoms): 20 to 47 s each on one H200.", "HSE06 single point of a reference in our DFT code, 2 runs (1 to 2 atoms): 11 to 18 s each on 8 vCPUs (AMD EPYC).", "r²SCAN+rVV10 single point, with a search for lower states, in our DFT code, 5 runs (54 atoms): 63 to 309 s each on 8 vCPUs (AMD EPYC, Intel Xeon).", "r²SCAN+rVV10 single point of a reference in our DFT code, 2 runs (1 to 2 atoms): 4 to 8 s each on 8 vCPUs (AMD EPYC).", "G₀W₀ of the host in our DFT code (6 atoms): 5 s on 32 vCPUs (AMD EPYC).", "G₀W₀ of a doped supercell in our DFT code, 2 runs (54 atoms): 56 to 77 s each on 16 vCPUs (Intel Xeon)."]}